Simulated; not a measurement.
{"material": "amorphous Pr₁O₁.₂₉N₀.₁₄ on 4H-SiC", "family": "amorphous insulators on GaN and silicon carbide", "design": {"channel": "4H-SiC", "host": "Pr", "guest": null, "share": 0.2, "nitrogen": 0.1}, "what": "one periodic stack of amorphous Pr₁O₁.₂₉N₀.₁₄ and 4H-SiC(0001), with two interfaces", "formula": "Pr36C120H24N6O57Si120", "method": "Quenched from the melt with the learned potential PET-MAD, and partly relaxed in r²SCAN (our DFT code) with the channel's inner planes held. The barriers use this stack's line-up, HSE06 edges for the channel, and dielectric-dependent PBE0 edges for the vibrating glass. The channel is two mirrored halves, whose backs are capped with hydrogen and face each other across a gap.", "check_against_measurements": {"summary": "Barriers for holes were compared with 18 photoemission values from three groups, mostly of simple oxides on GaN. A change of insulator within one group's values was 0.63 eV off, against 1.03 eV for predicting no change, but among the metal oxides alone it was hardly better than predicting no change. Barriers for electrons failed the same check (1.6 eV off, no better than no change), and oxynitrides, the interface's own dipole and the other properties are unchecked.", "properties": {"barrier for holes": {"bar": "missed, with an error in a change of 0.63 eV, where 0.5 was allowed and predicting no change gives 1.03", "least_change_taken_as_resolved": "0.65 eV"}}, "failed": {"barrier for electrons": "an error in a change of 1.63 eV, against a bar of 0.50 and 1.60 for predicting no change"}}, "known_limit": "Against 12 measured cases on GaN and SiC, ten of this method's conduction edges were within about 0.8 eV, as often high as low. MgO's was about 3 eV too low, and that of an oxide of Al and Ti 1.5 eV too high. So a change in the barrier for electrons between insulators was no better than predicting none. Where our DFT code holds a lanthanide's 4f shell in the core, it uses pslibrary's PAW files with an added f projector. That projector was set by agreement with VASP, so a repeat in VASP isn't wholly independent.", "caveats": ["The learned potential treated Pr as La. DFT has Pr with its 4f shell in the core, so the edges leave out any 4f levels.", "By our own rule, a cell is partly crystallised if its cations' strongest Bragg peak is over half a perfect crystal's. Glassy ones have 0.15 to 0.4 of it, and some lie between.", "The hybrid's gaps of these glasses can miss those of real films by about 2 eV either way. Silica's is 9.9 eV against a measured 8.9 (Afanas'ev and Stesmans, 2000), and MgO's barriers on GaN are 2.3 eV for holes and 0.1 for electrons, against a measured 1.2 and 2.8 (Supardan and colleagues, 2019)."], "quench_ps": 13.8, "partly_crystallised": false, "strongest_bragg_peak_of_the_cations": 0.354, "barriers_ev": {"electrons": -0.215, "holes": 0.744}, "r2scan_gap_at_one_k_point_ev": 1.158, "largest_force_left_ev_angstrom": 0.211, "structure_from_learned_potential": {"lattice_angstrom": [[9.228, 5.328, 0.0], [-9.228, 5.328, 0.0], [0.0, 0.0, 47.635]], "sites_fractional": [["Si", 0.9989, 0.4977, 0.5763], ["Si", 0.1721, 0.8457, 0.574], ["Si", 0.9989, 0.9965, 0.5752], ["Si", 0.1653, 0.3319, 0.5759], ["Si", 0.3372, 0.6728, 0.5794], ["Si", 0.3332, 0.1691, 0.5686], ["Si", 0.5017, 0.5016, 0.5773], ["Si", 0.6699, 0.8324, 0.5771], ["Si", 0.5044, 0.0029, 0.5739], ["Si", 0.6626, 0.3312, 0.5752], ["Si", 0.8382, 0.6654, 0.5762], ["Si", 0.8333, 0.1663, 0.5773], ["C", 0.1675, 0.6704, 0.564], ["C", 0.3394, 0.004, 0.5596], ["C", 0.1632, 0.1655, 0.5611], ["C", 0.3338, 0.5019, 0.5638], ["C", 0.5032, 0.834, 0.5629], ["C", 0.5016, 0.338, 0.5611], ["C", 0.6695, 0.6663, 0.5632], ["C", 0.8335, 0.0004, 0.5629], ["C", 0.6701, 0.1691, 0.5618], ["C", 0.8323, 0.497, 0.5625], ["C", 0.0004, 0.8332, 0.5614], ["C", 0.9995, 0.3321, 0.5626], ["Si", 0.167, 0.667, 0.5235], ["Si", 0.3343, 0.0003, 0.521], ["Si", 0.1657, 0.1666, 0.5217], ["Si", 0.3335, 0.5011, 0.5236], ["Si", 0.5004, 0.8327, 0.5231], ["Si", 0.5005, 0.3347, 0.5218], ["Si", 0.6669, 0.6667, 0.5233], ["Si", 0.8328, 1.0, 0.523], ["Si", 0.668, 0.1673, 0.5225], ["Si", 0.8332, 0.4995, 0.5228], ["Si", 0.9993, 0.8327, 0.5223], ["Si", 0.9996, 0.333, 0.5229], ["C", 0.1667, 0.5, 0.5093], ["C", 0.3333, 0.8333, 0.5093], ["C", 0.1667, 1.0, 0.5093], ["C", 0.3333, 0.3333, 0.5093], ["C", 0.5, 0.6667, 0.5093], ["C", 0.5, 0.1667, 0.5093], ["C", 0.6667, 0.5, 0.5093], ["C", 0.8333, 0.8333, 0.5093], ["C", 0.6667, 1.0, 0.5093], ["C", 0.8333, 0.3333, 0.5093], ["C", 0.0, 0.6667, 0.5093], ["C", 0.0, 0.1667, 0.5093], ["Si", 0.1667, 0.5, 0.4696], ["Si", 0.3333, 0.8333, 0.4696], ["Si", 0.1667, 1.0, 0.4696], ["Si", 0.3333, 0.3333, 0.4696], ["Si", 0.5, 0.6667, 0.4696], ["Si", 0.5, 0.1667, 0.4696], ["Si", 0.6667, 0.5, 0.4696], ["Si", 0.8333, 0.8333, 0.4696], ["Si", 0.6667, 1.0, 0.4696], ["Si", 0.8333, 0.3333, 0.4696], ["Si", 0.0, 0.6667, 0.4696], ["Si", 0.0, 0.1667, 0.4696], ["C", 0.1667, 0.6667, 0.4563], ["C", 0.3333, 0.0, 0.4563], ["C", 0.1667, 0.1667, 0.4563], ["C", 0.3333, 0.5, 0.4563], ["C", 0.5, 0.8333, 0.4563], ["C", 0.5, 0.3333, 0.4563], ["C", 0.6667, 0.6667, 0.4563], ["C", 0.8333, 0.0, 0.4563], ["C", 0.6667, 0.1667, 0.4563], ["C", 0.8333, 0.5, 0.4563], ["C", 0.0, 0.8333, 0.4563], ["C", 0.0, 0.3333, 0.4563], ["Si", 0.1667, 0.6667, 0.4167], ["Si", 0.3333, 0.0, 0.4167], ["Si", 0.1667, 0.1667, 0.4167], ["Si", 0.3333, 0.5, 0.4167], ["Si", 0.5, 0.8333, 0.4167], ["Si", 0.5, 0.3333, 0.4167], ["Si", 0.6667, 0.6667, 0.4167], ["Si", 0.8333, 0.0, 0.4167], ["Si", 0.6667, 0.1667, 0.4167], ["Si", 0.8333, 0.5, 0.4167], ["Si", 0.0, 0.8333, 0.4167], ["Si", 0.0, 0.3333, 0.4167], ["C", 1.0, 0.5, 0.4036], ["C", 0.1667, 0.8333, 0.4036], ["C", 0.0, 0.0, 0.4036], ["C", 0.1667, 0.3333, 0.4036], ["C", 0.3333, 0.6667, 0.4036], ["C", 0.3333, 0.1667, 0.4036], ["C", 0.5, 0.5, 0.4036], ["C", 0.6667, 0.8333, 0.4036], ["C", 0.5, 1.0, 0.4036], ["C", 0.6667, 0.3333, 0.4036], ["C", 0.8333, 0.6667, 0.4036], ["C", 0.8333, 0.1667, 0.4036], ["Si", 1.0, 0.5, 0.3639], ["Si", 0.1667, 0.8333, 0.3639], ["Si", 0.0, 0.0, 0.3639], ["Si", 0.1667, 0.3333, 0.3639], ["Si", 0.3333, 0.6667, 0.3639], ["Si", 0.3333, 0.1667, 0.3639], ["Si", 0.5, 0.5, 0.3639], ["Si", 0.6667, 0.8333, 0.3639], ["Si", 0.5, 1.0, 0.3639], ["Si", 0.6667, 0.3333, 0.3639], ["Si", 0.8333, 0.6667, 0.3639], ["Si", 0.8333, 0.1667, 0.3639], ["C", 0.1667, 0.6667, 0.3506], ["C", 0.3333, 0.0, 0.3506], ["C", 0.1667, 0.1667, 0.3506], ["C", 0.3333, 0.5, 0.3506], ["C", 0.5, 0.8333, 0.3506], ["C", 0.5, 0.3333, 0.3506], ["C", 0.6667, 0.6667, 0.3506], ["C", 0.8333, 0.0, 0.3506], ["C", 0.6667, 0.1667, 0.3506], ["C", 0.8333, 0.5, 0.3506], ["C", 0.0, 0.8333, 0.3506], ["C", 0.0, 0.3333, 0.3506], ["H", 0.1667, 0.6667, 0.3282], ["H", 0.3333, 0.0, 0.3282], ["H", 0.1667, 0.1667, 0.3282], ["H", 0.3333, 0.5, 0.3282], ["H", 0.5, 0.8333, 0.3282], ["H", 0.5, 0.3333, 0.3282], ["H", 0.6667, 0.6667, 0.3282], ["H", 0.8333, 0.0, 0.3282], ["H", 0.6667, 0.1667, 0.3282], ["H", 0.8333, 0.5, 0.3282], ["H", 0.0, 0.8333, 0.3282], ["H", 0.0, 0.3333, 0.3282], ["Si", 0.9965, 0.5038, 0.9993], ["Si", 0.1666, 0.8363, 0.0069], ["Si", 0.0092, 0.0043, 0.9996], ["Si", 0.1737, 0.3339, 0.9962], ["Si", 0.3313, 0.6636, 0.9976], ["Si", 0.339, 0.1669, 0.0002], ["Si", 0.5055, 0.4971, 0.9997], ["Si", 0.6568, 0.8255, 0.9997], ["Si", 0.4944, 0.9926, 0.9998], ["Si", 0.6674, 0.3309, 0.9997], ["Si", 0.8358, 0.6753, 0.0008], ["Si", 0.8298, 0.1612, 0.995], ["C", 0.166, 0.6653, 0.0135], ["C", 0.3358, 0.0017, 0.015], ["C", 0.1716, 0.1694, 0.0129], ["C", 0.3368, 0.5, 0.0118], ["C", 0.495, 0.8291, 0.0135], ["C", 0.5031, 0.3321, 0.0137], ["C", 0.6664, 0.666, 0.0138], ["C", 0.8332, 0.9965, 0.0107], ["C", 0.6655, 0.1623, 0.0119], ["C", 0.8315, 0.5026, 0.0129], ["C", 1.0, 0.837, 0.0151], ["C", 0.9999, 0.3333, 0.01], ["Si", 0.1669, 0.666, 0.0532], ["Si", 0.334, 0.0006, 0.0539], ["Si", 0.1676, 0.1679, 0.0524], ["Si", 0.3338, 0.5, 0.0518], ["Si", 0.4991, 0.8323, 0.0527], ["Si", 0.5004, 0.3332, 0.0529], ["Si", 0.6662, 0.6664, 0.053], ["Si", 0.8333, 0.0, 0.0516], ["Si", 0.667, 0.1657, 0.052], ["Si", 0.8326, 0.5, 0.0527], ["Si", 0.9998, 0.8342, 0.0541], ["Si", 0.9998, 0.3328, 0.0511], ["C", 0.1667, 0.5, 0.066], ["C", 0.3333, 0.8333, 0.066], ["C", 0.1667, 1.0, 0.066], ["C", 0.3333, 0.3333, 0.066], ["C", 0.5, 0.6667, 0.066], ["C", 0.5, 0.1667, 0.066], ["C", 0.6667, 0.5, 0.066], ["C", 0.8333, 0.8333, 0.066], ["C", 0.6667, 1.0, 0.066], ["C", 0.8333, 0.3333, 0.066], ["C", 0.0, 0.6667, 0.066], ["C", 0.0, 0.1667, 0.066], ["Si", 0.1667, 0.5, 0.1057], ["Si", 0.3333, 0.8333, 0.1057], ["Si", 0.1667, 1.0, 0.1057], ["Si", 0.3333, 0.3333, 0.1057], ["Si", 0.5, 0.6667, 0.1057], ["Si", 0.5, 0.1667, 0.1057], ["Si", 0.6667, 0.5, 0.1057], ["Si", 0.8333, 0.8333, 0.1057], ["Si", 0.6667, 1.0, 0.1057], ["Si", 0.8333, 0.3333, 0.1057], ["Si", 0.0, 0.6667, 0.1057], ["Si", 0.0, 0.1667, 0.1057], ["C", 0.1667, 0.6667, 0.119], ["C", 0.3333, 0.0, 0.119], ["C", 0.1667, 0.1667, 0.119], ["C", 0.3333, 0.5, 0.119], ["C", 0.5, 0.8333, 0.119], ["C", 0.5, 0.3333, 0.119], ["C", 0.6667, 0.6667, 0.119], ["C", 0.8333, 0.0, 0.119], ["C", 0.6667, 0.1667, 0.119], ["C", 0.8333, 0.5, 0.119], ["C", 0.0, 0.8333, 0.119], ["C", 0.0, 0.3333, 0.119], ["Si", 0.1667, 0.6667, 0.1586], ["Si", 0.3333, 0.0, 0.1586], ["Si", 0.1667, 0.1667, 0.1586], ["Si", 0.3333, 0.5, 0.1586], ["Si", 0.5, 0.8333, 0.1586], ["Si", 0.5, 0.3333, 0.1586], ["Si", 0.6667, 0.6667, 0.1586], ["Si", 0.8333, 0.0, 0.1586], ["Si", 0.6667, 0.1667, 0.1586], ["Si", 0.8333, 0.5, 0.1586], ["Si", 0.0, 0.8333, 0.1586], ["Si", 0.0, 0.3333, 0.1586], ["C", 1.0, 0.5, 0.1717], ["C", 0.1667, 0.8333, 0.1717], ["C", 0.0, 0.0, 0.1717], ["C", 0.1667, 0.3333, 0.1717], ["C", 0.3333, 0.6667, 0.1717], ["C", 0.3333, 0.1667, 0.1717], ["C", 0.5, 0.5, 0.1717], ["C", 0.6667, 0.8333, 0.1717], ["C", 0.5, 1.0, 0.1717], ["C", 0.6667, 0.3333, 0.1717], ["C", 0.8333, 0.6667, 0.1717], ["C", 0.8333, 0.1667, 0.1717], ["Si", 1.0, 0.5, 0.2114], ["Si", 0.1667, 0.8333, 0.2114], ["Si", 0.0, 0.0, 0.2114], ["Si", 0.1667, 0.3333, 0.2114], ["Si", 0.3333, 0.6667, 0.2114], ["Si", 0.3333, 0.1667, 0.2114], ["Si", 0.5, 0.5, 0.2114], ["Si", 0.6667, 0.8333, 0.2114], ["Si", 0.5, 1.0, 0.2114], ["Si", 0.6667, 0.3333, 0.2114], ["Si", 0.8333, 0.6667, 0.2114], ["Si", 0.8333, 0.1667, 0.2114], ["C", 0.1667, 0.6667, 0.2247], ["C", 0.3333, 0.0, 0.2247], ["C", 0.1667, 0.1667, 0.2247], ["C", 0.3333, 0.5, 0.2247], ["C", 0.5, 0.8333, 0.2247], ["C", 0.5, 0.3333, 0.2247], ["C", 0.6667, 0.6667, 0.2247], ["C", 0.8333, 0.0, 0.2247], ["C", 0.6667, 0.1667, 0.2247], ["C", 0.8333, 0.5, 0.2247], ["C", 0.0, 0.8333, 0.2247], ["C", 0.0, 0.3333, 0.2247], ["H", 0.1667, 0.6667, 0.2471], ["H", 0.3333, 0.0, 0.2471], ["H", 0.1667, 0.1667, 0.2471], ["H", 0.3333, 0.5, 0.2471], ["H", 0.5, 0.8333, 0.2471], ["H", 0.5, 0.3333, 0.2471], ["H", 0.6667, 0.6667, 0.2471], ["H", 0.8333, 0.0, 0.2471], ["H", 0.6667, 0.1667, 0.2471], ["H", 0.8333, 0.5, 0.2471], ["H", 0.0, 0.8333, 0.2471], ["H", 0.0, 0.3333, 0.2471], ["O", 0.6273, 0.8007, 0.9659], ["O", 0.5281, 0.4942, 0.9655], ["Pr", 0.6048, 0.1412, 0.9341], ["O", 0.4455, 0.1712, 0.7197], ["O", 0.7396, 0.5734, 0.7315], ["O", 0.3611, 0.8728, 0.7955], ["O", 0.6099, 0.5967, 0.7951], ["N", 0.2373, 0.1772, 0.6626], ["Pr", 0.3245, 0.6462, 0.7095], ["Pr", 0.3228, 0.4874, 0.6411], ["O", 0.9901, 0.4864, 0.6105], ["O", 0.9799, 0.6142, 0.906], ["Pr", 0.8044, 0.0698, 0.7988], ["O", 0.1559, 0.3111, 0.6097], ["Pr", 0.6925, 0.6862, 0.8414], ["Pr", 0.1006, 0.839, 0.8799], ["Pr", 0.8312, 0.4229, 0.8686], ["O", 0.993, 0.5301, 0.9653], ["O", 0.2471, 0.3007, 0.835], ["N", 0.755, 0.8977, 0.7595], ["O", 0.0611, 0.2196, 0.7772], ["O", 0.6009, 0.8539, 0.8203], ["O", 0.2985, 0.055, 0.8505], ["O", 0.1118, 0.5896, 0.7325], ["N", 0.8195, 0.1509, 0.9589], ["Pr", 0.0968, 0.6593, 0.8116], ["O", 0.6355, 0.3156, 0.6092], ["O", 0.0473, 0.8801, 0.7288], ["Pr", 0.826, 0.9109, 0.938], ["O", 0.2731, 0.5632, 0.8017], ["O", 0.004, 0.9943, 0.609], ["O", 0.275, 0.9572, 0.9143], ["O", 0.3902, 0.5133, 0.7402], ["O", 0.1746, 0.5595, 0.671], ["Pr", 0.2308, 0.0034, 0.6914], ["O", 0.5024, 0.5982, 0.6777], ["O", 0.6039, 0.3241, 0.9023], ["O", 0.6716, 0.1706, 0.8247], ["Pr", 0.9974, 0.1211, 0.6436], ["Pr", 0.2168, 0.1631, 0.9327], ["Pr", 0.5634, 0.9166, 0.6428], ["Pr", 0.4964, 0.7545, 0.7769], ["O", 0.9299, 0.6813, 0.8447], ["Pr", 0.1485, 0.0622, 0.8161], ["O", 0.012, 0.4073, 0.8463], ["O", 0.8412, 0.2336, 0.8972], ["Pr", 0.4322, 0.3136, 0.868], ["O", 0.4869, 0.5592, 0.8655], ["N", 0.314, 0.6619, 0.9619], ["O", 0.6865, 0.6922, 0.915], ["Pr", 0.9455, 0.6274, 0.706], ["O", 0.0834, 0.8525, 0.7886], ["O", 0.8143, 0.9288, 0.6724], ["O", 0.6725, 0.3303, 0.9652], ["O", 0.2486, 0.7475, 0.854], ["Pr", 0.3745, 0.1305, 0.6281], ["O", 0.2033, 0.3497, 0.8968], ["Pr", 0.6323, 0.1117, 0.7182], ["O", 0.9226, 0.0053, 0.8333], ["Pr", 0.3162, 0.3849, 0.784], ["Pr", 0.7565, 0.5344, 0.9342], ["O", 0.6779, 0.8315, 0.6115], ["O", 0.3554, 0.1564, 0.9667], ["O", 0.0334, 0.0028, 0.9655], ["O", 0.4644, 0.9711, 0.9661], ["Pr", 0.9031, 0.9989, 0.7206], ["Pr", 0.1976, 0.7812, 0.9483], ["O", 0.8555, 0.6634, 0.6101], ["Pr", 0.9935, 0.1809, 0.8708], ["N", 0.3433, 0.6848, 0.615], ["Pr", 0.6469, 0.3302, 0.7957], ["Pr", 0.9792, 0.3692, 0.7553], ["Pr", 0.795, 0.3437, 0.6427], ["Pr", 0.4405, 0.5876, 0.9352], ["O", 0.0129, 0.7802, 0.6697], ["O", 0.8955, 0.2103, 0.7176], ["O", 0.8283, 0.1643, 0.6119], ["Pr", 0.836, 0.7198, 0.7701], ["O", 0.6368, 0.424, 0.8417], ["O", 0.3455, 0.9311, 0.6596], ["O", 0.8894, 0.5118, 0.7839], ["O", 0.1966, 0.8953, 0.6068], ["O", 0.4365, 0.8776, 0.7332], ["Pr", 0.1426, 0.7076, 0.6368], ["Pr", 0.4602, 0.9583, 0.8391], ["O", 0.5043, 0.0173, 0.6078], ["O", 0.7257, 0.2114, 0.7638], ["Pr", 0.0146, 0.3612, 0.9372], ["O", 0.6638, 0.1386, 0.6684], ["N", 0.1876, 0.3308, 0.9606], ["Pr", 0.5297, 0.4352, 0.7073], ["O", 0.7371, 0.4883, 0.6744], ["O", 0.013, 0.0096, 0.9], ["Pr", 0.2946, 0.9677, 0.7593], ["O", 0.3704, 0.1866, 0.7851], ["Pr", 0.7542, 0.7037, 0.648], ["O", 0.5036, 0.4919, 0.6114], ["O", 0.8525, 0.7103, 0.9671], ["Pr", 0.2636, 0.5275, 0.8537]]}, "structure_after_r2scan": {"lattice_angstrom": [[9.228, 5.328, 0.0], [-9.228, 5.328, 0.0], [0.0, 0.0, 47.635]], "sites_fractional": [["Si", 0.9972, 0.4977, 0.5767], ["Si", 0.1696, 0.8453, 0.5745], ["Si", 0.995, 0.9935, 0.5755], ["Si", 0.1641, 0.3334, 0.5761], ["Si", 0.3354, 0.6732, 0.5799], ["Si", 0.3323, 0.1691, 0.5649], ["Si", 0.5007, 0.5039, 0.5778], ["Si", 0.6686, 0.8325, 0.5771], ["Si", 0.5052, 0.0018, 0.5738], ["Si", 0.6612, 0.3294, 0.5752], ["Si", 0.8363, 0.6639, 0.5763], ["Si", 0.8328, 0.1675, 0.5775], ["C", 0.1663, 0.6709, 0.5644], ["C", 0.3387, 0.0043, 0.5601], ["C", 0.1624, 0.1648, 0.562], ["C", 0.3328, 0.5022, 0.5642], ["C", 0.5015, 0.833, 0.5629], ["C", 0.4995, 0.3376, 0.5618], ["C", 0.6685, 0.6663, 0.5634], ["C", 0.8324, 0.001, 0.563], ["C", 0.6691, 0.1685, 0.5619], ["C", 0.8303, 0.4958, 0.5626], ["C", 0.9988, 0.8323, 0.5615], ["C", 0.9991, 0.3331, 0.5627], ["Si", 0.1662, 0.6667, 0.5238], ["Si", 0.3343, 0.9998, 0.5207], ["Si", 0.1648, 0.1663, 0.5215], ["Si", 0.3333, 0.5018, 0.5239], ["Si", 0.5006, 0.8325, 0.5232], ["Si", 0.501, 0.3353, 0.5214], ["Si", 0.6667, 0.667, 0.5234], ["Si", 0.8323, 0.9997, 0.5232], ["Si", 0.6686, 0.1672, 0.5226], ["Si", 0.8331, 0.499, 0.523], ["Si", 0.9985, 0.832, 0.5225], ["Si", 0.9995, 0.3336, 0.5231], ["C", 0.1667, 0.5, 0.5093], ["C", 0.3333, 0.8333, 0.5093], ["C", 0.1667, 1.0, 0.5093], ["C", 0.3333, 0.3333, 0.5093], ["C", 0.5, 0.6667, 0.5093], ["C", 0.5, 0.1667, 0.5093], ["C", 0.6667, 0.5, 0.5093], ["C", 0.8333, 0.8333, 0.5093], ["C", 0.6667, 1.0, 0.5093], ["C", 0.8333, 0.3333, 0.5093], ["C", 0.0, 0.6667, 0.5093], ["C", 0.0, 0.1667, 0.5093], ["Si", 0.1667, 0.5, 0.4696], ["Si", 0.3333, 0.8333, 0.4696], ["Si", 0.1667, 1.0, 0.4696], ["Si", 0.3333, 0.3333, 0.4696], ["Si", 0.5, 0.6667, 0.4696], ["Si", 0.5, 0.1667, 0.4696], ["Si", 0.6667, 0.5, 0.4696], ["Si", 0.8333, 0.8333, 0.4696], ["Si", 0.6667, 1.0, 0.4696], ["Si", 0.8333, 0.3333, 0.4696], ["Si", 0.0, 0.6667, 0.4696], ["Si", 0.0, 0.1667, 0.4696], ["C", 0.1667, 0.6667, 0.4563], ["C", 0.3333, 0.0, 0.4563], ["C", 0.1667, 0.1667, 0.4563], ["C", 0.3333, 0.5, 0.4563], ["C", 0.5, 0.8333, 0.4563], ["C", 0.5, 0.3333, 0.4563], ["C", 0.6667, 0.6667, 0.4563], ["C", 0.8333, 0.0, 0.4563], ["C", 0.6667, 0.1667, 0.4563], ["C", 0.8333, 0.5, 0.4563], ["C", 0.0, 0.8333, 0.4563], ["C", 0.0, 0.3333, 0.4563], ["Si", 0.1667, 0.6667, 0.4167], ["Si", 0.3333, 0.0, 0.4167], ["Si", 0.1667, 0.1667, 0.4167], ["Si", 0.3333, 0.5, 0.4167], ["Si", 0.5, 0.8333, 0.4167], ["Si", 0.5, 0.3333, 0.4167], ["Si", 0.6667, 0.6667, 0.4167], ["Si", 0.8333, 0.0, 0.4167], ["Si", 0.6667, 0.1667, 0.4167], ["Si", 0.8333, 0.5, 0.4167], ["Si", 0.0, 0.8333, 0.4167], ["Si", 0.0, 0.3333, 0.4167], ["C", 1.0, 0.5, 0.4036], ["C", 0.1667, 0.8333, 0.4036], ["C", 0.0, 0.0, 0.4036], ["C", 0.1667, 0.3333, 0.4036], ["C", 0.3333, 0.6667, 0.4036], ["C", 0.3333, 0.1667, 0.4036], ["C", 0.5, 0.5, 0.4036], ["C", 0.6667, 0.8333, 0.4036], ["C", 0.5, 1.0, 0.4036], ["C", 0.6667, 0.3333, 0.4036], ["C", 0.8333, 0.6667, 0.4036], ["C", 0.8333, 0.1667, 0.4036], ["Si", 1.0, 0.5, 0.3639], ["Si", 0.1667, 0.8333, 0.3639], ["Si", 0.0, 0.0, 0.3639], ["Si", 0.1667, 0.3333, 0.3639], ["Si", 0.3333, 0.6667, 0.3639], ["Si", 0.3333, 0.1667, 0.3639], ["Si", 0.5, 0.5, 0.3639], ["Si", 0.6667, 0.8333, 0.3639], ["Si", 0.5, 1.0, 0.3639], ["Si", 0.6667, 0.3333, 0.3639], ["Si", 0.8333, 0.6667, 0.3639], ["Si", 0.8333, 0.1667, 0.3639], ["C", 0.1667, 0.6667, 0.3506], ["C", 0.3333, 0.0, 0.3506], ["C", 0.1667, 0.1667, 0.3506], ["C", 0.3333, 0.5, 0.3506], ["C", 0.5, 0.8333, 0.3506], ["C", 0.5, 0.3333, 0.3506], ["C", 0.6667, 0.6667, 0.3506], ["C", 0.8333, 0.0, 0.3506], ["C", 0.6667, 0.1667, 0.3506], ["C", 0.8333, 0.5, 0.3506], ["C", 0.0, 0.8333, 0.3506], ["C", 0.0, 0.3333, 0.3506], ["H", 0.1667, 0.6667, 0.3282], ["H", 0.3333, 0.0, 0.3282], ["H", 0.1667, 0.1667, 0.3282], ["H", 0.3333, 0.5, 0.3282], ["H", 0.5, 0.8333, 0.3282], ["H", 0.5, 0.3333, 0.3282], ["H", 0.6667, 0.6667, 0.3282], ["H", 0.8333, 0.0, 0.3282], ["H", 0.6667, 0.1667, 0.3282], ["H", 0.8333, 0.5, 0.3282], ["H", 0.0, 0.8333, 0.3282], ["H", 0.0, 0.3333, 0.3282], ["Si", 0.996, 0.5037, 0.9986], ["Si", 0.1643, 0.8316, 0.0122], ["Si", 0.0076, 0.0037, 0.9996], ["Si", 0.1707, 0.3348, 0.9965], ["Si", 0.333, 0.6648, 0.9981], ["Si", 0.335, 0.1624, 0.9996], ["Si", 0.5026, 0.4955, 0.9989], ["Si", 0.657, 0.8246, 0.9995], ["Si", 0.4998, 0.9942, 0.001], ["Si", 0.6668, 0.3304, 0.9988], ["Si", 0.833, 0.671, 0.9996], ["Si", 0.8314, 0.1618, 0.9951], ["C", 0.1654, 0.664, 0.0137], ["C", 0.3342, 0.9981, 0.0148], ["C", 0.1704, 0.1687, 0.0127], ["C", 0.3358, 0.4996, 0.0118], ["C", 0.497, 0.8295, 0.014], ["C", 0.5004, 0.3292, 0.0126], ["C", 0.6653, 0.6639, 0.0133], ["C", 0.8329, 0.9959, 0.0107], ["C", 0.6671, 0.164, 0.012], ["C", 0.8307, 0.5012, 0.0124], ["C", 0.9987, 0.8344, 0.0144], ["C", 0.9995, 0.3339, 0.0103], ["Si", 0.1668, 0.6645, 0.0539], ["Si", 0.3348, 0.0011, 0.0544], ["Si", 0.1675, 0.1684, 0.0522], ["Si", 0.3342, 0.5, 0.0518], ["Si", 0.4999, 0.8321, 0.0529], ["Si", 0.4998, 0.333, 0.0523], ["Si", 0.6657, 0.6654, 0.0525], ["Si", 0.8332, 0.0001, 0.0515], ["Si", 0.6679, 0.1663, 0.052], ["Si", 0.8317, 0.4992, 0.0522], ["Si", 0.9981, 0.8335, 0.0543], ["Si", 0.9991, 0.3327, 0.0511], ["C", 0.1667, 0.5, 0.066], ["C", 0.3333, 0.8333, 0.066], ["C", 0.1667, 1.0, 0.066], ["C", 0.3333, 0.3333, 0.066], ["C", 0.5, 0.6667, 0.066], ["C", 0.5, 0.1667, 0.066], ["C", 0.6667, 0.5, 0.066], ["C", 0.8333, 0.8333, 0.066], ["C", 0.6667, 1.0, 0.066], ["C", 0.8333, 0.3333, 0.066], ["C", 0.0, 0.6667, 0.066], ["C", 0.0, 0.1667, 0.066], ["Si", 0.1667, 0.5, 0.1057], ["Si", 0.3333, 0.8333, 0.1057], ["Si", 0.1667, 1.0, 0.1057], ["Si", 0.3333, 0.3333, 0.1057], ["Si", 0.5, 0.6667, 0.1057], ["Si", 0.5, 0.1667, 0.1057], ["Si", 0.6667, 0.5, 0.1057], ["Si", 0.8333, 0.8333, 0.1057], ["Si", 0.6667, 1.0, 0.1057], ["Si", 0.8333, 0.3333, 0.1057], ["Si", 0.0, 0.6667, 0.1057], ["Si", 0.0, 0.1667, 0.1057], ["C", 0.1667, 0.6667, 0.119], ["C", 0.3333, 0.0, 0.119], ["C", 0.1667, 0.1667, 0.119], ["C", 0.3333, 0.5, 0.119], ["C", 0.5, 0.8333, 0.119], ["C", 0.5, 0.3333, 0.119], ["C", 0.6667, 0.6667, 0.119], ["C", 0.8333, 0.0, 0.119], ["C", 0.6667, 0.1667, 0.119], ["C", 0.8333, 0.5, 0.119], ["C", 0.0, 0.8333, 0.119], ["C", 0.0, 0.3333, 0.119], ["Si", 0.1667, 0.6667, 0.1586], ["Si", 0.3333, 0.0, 0.1586], ["Si", 0.1667, 0.1667, 0.1586], ["Si", 0.3333, 0.5, 0.1586], ["Si", 0.5, 0.8333, 0.1586], ["Si", 0.5, 0.3333, 0.1586], ["Si", 0.6667, 0.6667, 0.1586], ["Si", 0.8333, 0.0, 0.1586], ["Si", 0.6667, 0.1667, 0.1586], ["Si", 0.8333, 0.5, 0.1586], ["Si", 0.0, 0.8333, 0.1586], ["Si", 0.0, 0.3333, 0.1586], ["C", 1.0, 0.5, 0.1717], ["C", 0.1667, 0.8333, 0.1717], ["C", 0.0, 0.0, 0.1717], ["C", 0.1667, 0.3333, 0.1717], ["C", 0.3333, 0.6667, 0.1717], ["C", 0.3333, 0.1667, 0.1717], ["C", 0.5, 0.5, 0.1717], ["C", 0.6667, 0.8333, 0.1717], ["C", 0.5, 1.0, 0.1717], ["C", 0.6667, 0.3333, 0.1717], ["C", 0.8333, 0.6667, 0.1717], ["C", 0.8333, 0.1667, 0.1717], ["Si", 1.0, 0.5, 0.2114], ["Si", 0.1667, 0.8333, 0.2114], ["Si", 0.0, 0.0, 0.2114], ["Si", 0.1667, 0.3333, 0.2114], ["Si", 0.3333, 0.6667, 0.2114], ["Si", 0.3333, 0.1667, 0.2114], ["Si", 0.5, 0.5, 0.2114], ["Si", 0.6667, 0.8333, 0.2114], ["Si", 0.5, 1.0, 0.2114], ["Si", 0.6667, 0.3333, 0.2114], ["Si", 0.8333, 0.6667, 0.2114], ["Si", 0.8333, 0.1667, 0.2114], ["C", 0.1667, 0.6667, 0.2247], ["C", 0.3333, 0.0, 0.2247], ["C", 0.1667, 0.1667, 0.2247], ["C", 0.3333, 0.5, 0.2247], ["C", 0.5, 0.8333, 0.2247], ["C", 0.5, 0.3333, 0.2247], ["C", 0.6667, 0.6667, 0.2247], ["C", 0.8333, 0.0, 0.2247], ["C", 0.6667, 0.1667, 0.2247], ["C", 0.8333, 0.5, 0.2247], ["C", 0.0, 0.8333, 0.2247], ["C", 0.0, 0.3333, 0.2247], ["H", 0.1667, 0.6667, 0.2471], ["H", 0.3333, 0.0, 0.2471], ["H", 0.1667, 0.1667, 0.2471], ["H", 0.3333, 0.5, 0.2471], ["H", 0.5, 0.8333, 0.2471], ["H", 0.5, 0.3333, 0.2471], ["H", 0.6667, 0.6667, 0.2471], ["H", 0.8333, 0.0, 0.2471], ["H", 0.6667, 0.1667, 0.2471], ["H", 0.8333, 0.5, 0.2471], ["H", 0.0, 0.8333, 0.2471], ["H", 0.0, 0.3333, 0.2471], ["O", 0.6267, 0.8008, 0.9659], ["O", 0.5169, 0.4901, 0.9645], ["Pr", 0.61, 0.1391, 0.9332], ["O", 0.4096, 0.1669, 0.7201], ["O", 0.7187, 0.5619, 0.7335], ["O", 0.3433, 0.8627, 0.7955], ["O", 0.5978, 0.5919, 0.7968], ["N", 0.2322, 0.1844, 0.6614], ["Pr", 0.2964, 0.6321, 0.7107], ["Pr", 0.3175, 0.4861, 0.6413], ["O", 0.9873, 0.488, 0.611], ["O", 0.9225, 0.5644, 0.8997], ["Pr", 0.7748, 0.0608, 0.8001], ["O", 0.1522, 0.3114, 0.6099], ["Pr", 0.6744, 0.683, 0.8426], ["Pr", 0.0879, 0.8053, 0.881], ["Pr", 0.7865, 0.3633, 0.8675], ["O", 0.9983, 0.5343, 0.9648], ["O", 0.2134, 0.2744, 0.8348], ["N", 0.7279, 0.8863, 0.7622], ["O", 0.0063, 0.216, 0.7742], ["O", 0.5762, 0.8362, 0.8232], ["O", 0.2775, 0.0361, 0.8534], ["O", 0.0744, 0.577, 0.7316], ["N", 0.8236, 0.1524, 0.9589], ["Pr", 0.085, 0.662, 0.8086], ["O", 0.6271, 0.3108, 0.6092], ["O", 0.0174, 0.8847, 0.7265], ["Pr", 0.8262, 0.9098, 0.938], ["O", 0.2457, 0.5466, 0.8021], ["O", 0.9941, 0.9855, 0.6092], ["O", 0.3017, 0.9009, 0.9102], ["O", 0.3664, 0.5029, 0.7424], ["O", 0.1626, 0.5521, 0.6701], ["Pr", 0.2021, 0.0018, 0.6901], ["O", 0.4805, 0.5986, 0.6797], ["O", 0.5779, 0.3049, 0.9025], ["O", 0.6437, 0.1662, 0.8276], ["Pr", 0.9899, 0.1211, 0.6423], ["Pr", 0.2088, 0.1746, 0.9337], ["Pr", 0.5564, 0.9089, 0.643], ["Pr", 0.4767, 0.7322, 0.7787], ["O", 0.9545, 0.7525, 0.8387], ["Pr", 0.1133, 0.0167, 0.8204], ["O", 0.9858, 0.3653, 0.8493], ["O", 0.807, 0.1919, 0.8982], ["Pr", 0.4126, 0.3056, 0.8664], ["O", 0.4615, 0.547, 0.8668], ["N", 0.3138, 0.6691, 0.9627], ["O", 0.6794, 0.6957, 0.9133], ["Pr", 0.9249, 0.6382, 0.7064], ["O", 0.0708, 0.8475, 0.7842], ["O", 0.7937, 0.9288, 0.6715], ["O", 0.6725, 0.3305, 0.9643], ["O", 0.2153, 0.7199, 0.8524], ["Pr", 0.3784, 0.1183, 0.6297], ["O", 0.1897, 0.339, 0.8979], ["Pr", 0.5888, 0.1009, 0.7147], ["O", 0.8946, 0.0009, 0.8334], ["Pr", 0.2512, 0.3479, 0.7832], ["Pr", 0.7365, 0.5273, 0.9319], ["O", 0.6741, 0.8309, 0.6115], ["O", 0.3392, 0.1329, 0.9661], ["O", 0.0312, 0.0007, 0.9656], ["O", 0.4749, 0.9779, 0.9672], ["Pr", 0.8635, 0.9921, 0.7214], ["Pr", 0.2322, 0.8239, 0.9524], ["O", 0.8527, 0.6588, 0.6101], ["Pr", 0.9807, 0.1627, 0.8715], ["N", 0.3405, 0.6858, 0.6157], ["Pr", 0.6135, 0.3261, 0.7964], ["Pr", 0.9203, 0.3563, 0.7534], ["Pr", 0.7865, 0.3495, 0.6427], ["Pr", 0.4369, 0.5956, 0.9346], ["O", 0.9973, 0.7788, 0.6674], ["O", 0.8456, 0.1981, 0.7158], ["O", 0.8276, 0.1685, 0.6123], ["Pr", 0.8151, 0.7145, 0.7711], ["O", 0.6274, 0.4259, 0.8428], ["O", 0.3327, 0.9295, 0.6615], ["O", 0.86, 0.4997, 0.7871], ["O", 0.1973, 0.8985, 0.6071], ["O", 0.4112, 0.8679, 0.7309], ["Pr", 0.1377, 0.7058, 0.637], ["Pr", 0.434, 0.9397, 0.8396], ["O", 0.502, 0.0112, 0.6077], ["O", 0.6703, 0.1975, 0.763], ["Pr", 0.0078, 0.3641, 0.9363], ["O", 0.6299, 0.1391, 0.6652], ["N", 0.1813, 0.3355, 0.9607], ["Pr", 0.5097, 0.4346, 0.7081], ["O", 0.7227, 0.4909, 0.6745], ["O", 0.0206, 0.9991, 0.9023], ["Pr", 0.2877, 0.9747, 0.7594], ["O", 0.3375, 0.1762, 0.7874], ["Pr", 0.7509, 0.7055, 0.6469], ["O", 0.5036, 0.4973, 0.612], ["O", 0.8483, 0.7046, 0.9659], ["Pr", 0.2378, 0.5077, 0.8516]]}, "definitions": "The barrier for holes is the channel's valence edge less the insulator's, and that for electrons is the insulator's conduction edge less the channel's. By our own rule, the glass's valence edge passes over one filled level for every 20 anions, which in oxides usually puts it 0.2 to 0.7 eV under the highest, and with nitrogen can put it further. Its conduction edge passes over up to as many empty levels that are spread over fewer than ten atoms.", "run_times": ["r²SCAN and HSE06 on the channel's crystal in our DFT code (8 atoms): 8 s on 16 vCPUs (Intel Xeon).", "melt, quench and vibrations of the glass with PET-MAD, 6 runs (92 atoms): 1,546 to 1,641 s each on 4 vCPUs (AMD EPYC).", "r²SCAN relaxation of the glass in our DFT code, 6 runs (92 atoms): 495 to 976 s each on 16 vCPUs (Intel Xeon).", "levels of the glass in our DFT code, once with HSE06 and twice with dielectric-dependent PBE0, 6 runs (92 atoms): 332 to 508 s each on 16 vCPUs (AMD EPYC, Intel Xeon).", "melt and quench of the insulator on the channel with PET-MAD, 10 runs (267 atoms): 867 to 1,894 s each on 16 vCPUs (AMD EPYC, Intel Xeon).", "r²SCAN relaxation of the stack in our DFT code, 10 runs (363 atoms): 298 to 658 s each on 16 vCPUs (AMD EPYC, Intel Xeon)."]}